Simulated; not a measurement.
{"formula": "LaY2ZrO", "space_group": "P4/mmm", "property": "plasma frequency and Fermi velocity", "method": {"name": "r²SCAN", "program": "The DFT code and BoltzTraP2 26.3.1", "known_error": "In our tests on 28 metals, its plasma frequencies missed the measured ones by 13% in the median and were mostly too high, most of all in the magnets Fe and FeSn, at 1.7 and 2.6 times the measured."}, "notes": ["BoltzTraP2 interpolated the bands from 420 irreducible k-points. The sums over the Fermi surface are at 300 K, without spin–orbit coupling. The plasma frequency is Drude's, unscreened. All electrons are taken to have one mean free path λ, which isn't calculated. Correlations that make electrons heavier are left out.", "These are the figures of the magnetic order that is given, and can change much with that order."], "caution": "The crystal's structure or ground state is in some doubt; see the notes after the results.", "values": {"plasma_frequency_eV": 3.43, "rms_fermi_velocity_1e5_m_per_s": 3.28, "resistivity_times_mean_free_path_1e-16_ohm_m2": 15.6, "lowest_plasma_frequency_eV": 3.29, "highest_plasma_frequency_eV": 3.68, "resistivity_times_mean_free_path_along_best_axis_1e-16_ohm_m2": 12.4, "resistivity_times_mean_free_path_along_worst_axis_1e-16_ohm_m2": 17.9, "spin_polarisation_of_current_percent": -6}, "structure": {"cell": {"a": 4.732, "c": 5.307}, "sites": [["La", "1a", 0, 0, 0], ["Y", "2e", 0, 0.5, 0.5], ["Zr", "1c", 0.5, 0.5, 0], ["O", "1b", 0, 0, 0.5]], "relaxed_in": "r²SCAN", "starting_structure": "a calculated one from the Alexandria database"}, "ground_state": {"method": "r²SCAN", "program": "dft", "energy_above_hull_meV_per_atom": 122, "magnetic_order": "ferromagnetic", "kind_of_order_is_decided_in_this_method": false}, "notes_on_the_results": {"notes": ["The plasma frequency is 3.29 eV in the ab plane and 3.68 along c, with a root mean square of 3.43.", "The resistivity times λ is 17.9 × 10⁻¹⁶ Ω m² in the ab plane and 12.4 along c, with a harmonic mean of 15.6.", "The mean plasma frequency is 2.35 eV for the majority spin and 2.49 eV for the minority spin, which add in squares. In these sums the two spins have 0.45 and 0.55 states per eV and atom, with root-mean-square velocities of 3.34 and 3.22 × 10⁵ m/s. With one relaxation time, the current's spin polarisation is 6%, in favour of the minority spin.", "The remaining notes are on the crystal's structure and ground state.", "DFT often gives a metal weak moments that the real one lacks, so this one's may not be real."]}, "run_times": {"this_property": ["r²SCAN single point with band energies (5 atoms, 720 k-points, bands at 70 k-points, spin-polarised): 44 s on 4 vCPUs (Intel Xeon).", "r²SCAN single point with band energies, 4 runs (5 atoms, 720 k-points, spin-polarised): from 9 s (bands at 180 k-points) to 16 s (bands at 320 k-points) on 16 vCPUs (AMD EPYC), summing to 48 s.", "BoltzTraP2, band interpolation and Boltzmann transport, 3 runs (5 atoms): from 4 s (11 bands, 70 irreducible k-points) to 7 s (13 bands, 420 irreducible k-points) on 4 vCPUs (Intel Xeon), summing to 17 s.", "Together these used 17 vCPU-minutes."]}}